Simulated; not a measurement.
{"formula": "Sr2FeO3Cl", "space_group": "P4/nmm", "property": "magnetic ordering temperature, exchange couplings and magnons", "method": {"name": "r²SCAN linear response, with a classical Monte Carlo", "program": "The DFT code and UppASD 6.0.2", "known_error": "On insulators it came within a fifth of the measured ordering temperature for 10 of 16 in our first test, but within a quarter for only 3 of 11 in a second, where it gave 0.5 to 5 times the measured one."}, "notes": ["The spins are turned slightly, with all the electrons free to relax, and the energy is mapped on E = −Σ J e·e over pairs of unit vectors, so a positive J favours parallel spins.", "The response is on a k-mesh of 50 points, with 292 empty bands and a smearing of 0.05 eV.", "The response leaves out the U with which the crystal was relaxed.", "The Curie–Weiss temperature is much rougher than an ordering temperature, and can have the wrong sign where couplings compete.", "A coupling's neighbours are the number of such pairs that an atom of its first site has, on average.", "With the same couplings, quantum spins S would have mean-field and Curie–Weiss temperatures (S + 1)/S times as large as these classical ones.", "For Cr, Mn, Fe and Ni, r²SCAN's couplings are about 1.1 to 1.7 times too strong (judging by Alaei et al., arXiv:2504.15764). Classical spins order too low, which partly hides that in the temperature.", "An element's sites are numbered as they come in the structure.", "The remaining notes are on the crystal's structure and ground state.", "In our tests on oxides, the gap in r²SCAN with a U missed measured ones by 0.5 eV on average, and was about as often too wide as too narrow.", "r²SCAN+U can choose the wrong magnetic order, or give one to a crystal that really has none."], "caution": "Some of these results are doubtful; see the notes after them.", "values": {"neel_temperature_K": 349, "mean_field_temperature_K": 781, "curie_weiss_temperature_K": -731, "model_keeps_the_order": true, "magnon_bandwidth_meV": 87, "fastest_magnon_speed_km_per_s": 37, "mean_spins_with_what_they_induce_μB": {"Fe": 4.72}, "chief_couplings": [{"pair": "Fe–Fe", "distance_Å": 3.93, "neighbours": 4, "spins": "opposed", "J_meV": -48.6}, {"pair": "Fe–Fe", "distance_Å": 5.56, "neighbours": 4, "spins": "parallel", "J_meV": 1.1}, {"pair": "Fe–Fe", "distance_Å": 6.55, "neighbours": 4, "spins": "half opposed", "J_meV": -0.29}, {"pair": "Fe–Fe", "distance_Å": 7.86, "neighbours": 4, "spins": "parallel", "J_meV": 0.7}]}, "structure": {"origin_choice": 2, "cell": {"a": 3.931, "c": 14.375}, "sites": [["Sr", "2c", 0.25, 0.25, 0.0958], ["Sr", "2c", 0.25, 0.25, 0.343], ["Fe", "2c", 0.25, 0.25, 0.7937], ["O", "2c", 0.25, 0.25, 0.9256], ["O", "4f", 0.75, 0.25, 0.2297], ["Cl", "2c", 0.25, 0.25, 0.5764]], "relaxed_in": "r²SCAN+U (U = 2.5 eV on Fe)", "starting_structure": "a measured one from the Crystallography Open Database"}, "measured": ["The measured magnetic order is antiferromagnetic, with k = (1/2, 1/2, 0), at 4 K, by neutron diffraction, on a powder (May et al., Physical Review Materials, 2025).", "The measured Néel temperature is about 311 K, by Mössbauer spectroscopy, on a powder (May et al., Physical Review Materials, 2025).", "A real order can be non-collinear, or repeat over a longer distance than any of the few arrangements that are calculated."], "ground_state": {"method": "r²SCAN+U", "program": "dft", "energy_above_hull_meV_per_atom": 0, "magnetic_order": "antiferromagnetic"}, "notes_on_the_results": {"notes": ["In this calculation it is an insulator. The moment on O1 (0.21 μB) counts as induced, and not as a spin.", "All of one atom's couplings add up to: Fe +202 meV. In such a sum each counts as positive where it favours this order. The model fades them out between 7 and 14 Å, and each sum is of the faded ones, though the chief couplings are given whole. In the model, parallel spins lie 195 meV per spin above this order, with the structure held.", "In the model this order is stable against every small turn, so no spiral, canting or other order lies lower.", "In one direction its order has next to no stiffness, since its layers or chains are hardly coupled or since couplings cancel, and a lone layer or chain of such spins never quite orders. So the Monte Carlo's figure is only an estimate: the temperature at which the order spreads across the finite sample that was simulated, or across one of its layers. Whether and where the real crystal orders would depend on its anisotropy and on quantum fluctuations, which are left out.", "The magnons are from linear spin-wave theory without anisotropy. The long waves' speed in the slowest direction couldn't be settled."]}, "run_times": {"this_property": ["r²SCAN single point (28 atoms, 32 k-points, spin-polarised, light settings): 21 s on 4 vCPUs (AMD EPYC).", "r²SCAN single point with exchange couplings (28 atoms, 50 k-points, spin-polarised): 4.7 min on 16 vCPUs (AMD EPYC).", "UppASD, classical Heisenberg Monte Carlo temperature scan with the model's ground state and spin waves (4 spins and 184 couplings per cell, supercells of some thousands of spins): 41 s on 16 vCPUs (AMD EPYC).", "Together these used 88 vCPU-minutes."]}}